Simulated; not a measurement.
{"series": "Substitutes for Ge, and its vacancy, at the perfect screw dislocation (glide set) in Ge", "what_changes": "the defect", "about": "These values are gathered from the members' own records, and the series may have further members that aren't given here. A pair of members is compared in the methods that have both. The methods disagree on it if two put it in opposite orders, each by more than any stated margin, and it's otherwise too close to tell if one is within that margin. Signs are counted likewise. A percentage is null where the mean size is within the margin. Agreement between methods doesn't show that they're right.", "quantities": [{"quantity": "the binding energy at the best place found, with the Fermi level at mid-gap unless a note says otherwise, in eV (positive for attraction)", "methods_and_checks": ["Plane-wave PAW DFT, on periodic arrays of dislocations 1 to 4 nm apart. r²SCAN relaxed the structures, and the other methods are single points. This kind of calculation missed its small check against measurements. In Si, r²SCAN binds neutral O 44% and neutral B 90% more strongly than measured, and neutral Au 53% more weakly, though measurements average over sites. A weaker check of sites, mostly against images of nitride alloys, passed with 9 of 10: in eight cases in GaN, AlN and diamond (four from one experiment) r²SCAN puts the solute on the observed side of the core, as its size alone would, and in GaN it picks the dislocation that gathers more Al, but not the one that gathers more Mg. Binding energies in other hosts, and the charge levels, are unchecked."], "members": [{"member": "vacancy", "note": "Its charge is 0 at the core and −2 in the perfect crystal. Its Fermi level is 48% of the way up the gap. In r²SCAN the clean cell would itself take up charge at that Fermi level, so the neutral line isn't the true reference there. Its record lists other doubts.", "r²SCAN": 1.77, "HSE06": 1.9, "dielectric-dependent r²SCAN hybrid": 1.87}, {"member": "B", "note": "Its charge is −1 at the core and −1 in the perfect crystal. Its Fermi level is 48% of the way up the gap. In r²SCAN the clean cell would itself take up charge at that Fermi level, so the neutral line isn't the true reference there. Its record lists other doubts.", "r²SCAN": 0.07, "HSE06": 0.07, "dielectric-dependent r²SCAN hybrid": 0.07}, {"member": "C", "note": "Its Fermi level is 48% of the way up the gap. In r²SCAN the clean cell would itself take up charge at that Fermi level, so the neutral line isn't the true reference there. Its record lists other doubts.", "r²SCAN": 0.28, "HSE06": 0.28, "dielectric-dependent r²SCAN hybrid": 0.29}, {"member": "N", "note": "Its charge is −1 at the core and −1 in the perfect crystal. Its Fermi level is 48% of the way up the gap. In r²SCAN the clean cell would itself take up charge at that Fermi level, so the neutral line isn't the true reference there. Its record lists other doubts.", "r²SCAN": 1.61, "HSE06": 1.67, "dielectric-dependent r²SCAN hybrid": 1.65}, {"member": "Al", "note": "Its charge is −1 at the core and −1 in the perfect crystal. Its Fermi level is 48% of the way up the gap. In r²SCAN the clean cell would itself take up charge at that Fermi level, so the neutral line isn't the true reference there. Its record lists other doubts.", "r²SCAN": 0.21, "HSE06": 0.22, "dielectric-dependent r²SCAN hybrid": 0.22}, {"member": "Si", "note": "Its Fermi level is 48% of the way up the gap. In r²SCAN the clean cell would itself take up charge at that Fermi level, so the neutral line isn't the true reference there. Its record lists other doubts.", "r²SCAN": 0.02, "HSE06": 0.02, "dielectric-dependent r²SCAN hybrid": 0.02}, {"member": "P", "note": "Its charge is +1 at the core and +1 in the perfect crystal. Its Fermi level is 48% of the way up the gap. In r²SCAN the clean cell would itself take up charge at that Fermi level, so the neutral line isn't the true reference there. Its record lists other doubts.", "r²SCAN": 0.19, "HSE06": 0.19, "dielectric-dependent r²SCAN hybrid": 0.2}, {"member": "S", "note": "Its charge is 0 at the core and +1 in the perfect crystal. Its Fermi level is 48% of the way up the gap. In r²SCAN the clean cell would itself take up charge at that Fermi level, so the neutral line isn't the true reference there. Its record lists other doubts.", "r²SCAN": 1.55, "HSE06": 1.6, "dielectric-dependent r²SCAN hybrid": 1.57}, {"member": "Ti", "note": "Its charge is −1 at the core and 0 in the perfect crystal. Its Fermi level is 48% of the way up the gap. In r²SCAN the clean cell would itself take up charge at that Fermi level, so the neutral line isn't the true reference there. Its record lists other doubts.", "r²SCAN": 1.14, "HSE06": 1.39, "dielectric-dependent r²SCAN hybrid": 1.17}, {"member": "Cr", "note": "Its charge is −1 at the core and −1 in the perfect crystal. Its Fermi level is 48% of the way up the gap. In r²SCAN the clean cell would itself take up charge at that Fermi level, so the neutral line isn't the true reference there. Its record lists other doubts.", "r²SCAN": 1.19, "HSE06": 1.35, "dielectric-dependent r²SCAN hybrid": 1.23}, {"member": "Mn", "note": "Its charge is −1 at the core and −2 in the perfect crystal. Its Fermi level is 48% of the way up the gap. In r²SCAN the clean cell would itself take up charge at that Fermi level, so the neutral line isn't the true reference there. Its record lists other doubts.", "r²SCAN": 1.14, "HSE06": 1.1, "dielectric-dependent r²SCAN hybrid": 1.12}, {"member": "Fe", "note": "Its charge is −1 at the core and −1 in the perfect crystal. Its Fermi level is 48% of the way up the gap. In r²SCAN the clean cell would itself take up charge at that Fermi level, so the neutral line isn't the true reference there. Its record lists other doubts.", "r²SCAN": 0.77, "HSE06": 0.89, "dielectric-dependent r²SCAN hybrid": 0.76}, {"member": "Co", "note": "Its charge is −1 at the core and −2 in the perfect crystal. Its Fermi level is 48% of the way up the gap. In r²SCAN the clean cell would itself take up charge at that Fermi level, so the neutral line isn't the true reference there. Its record lists other doubts.", "r²SCAN": 0.77, "HSE06": 0.78, "dielectric-dependent r²SCAN hybrid": 0.76}, {"member": "Ni", "note": "Its charge is −1 at the core and −1 in the perfect crystal. Its Fermi level is 48% of the way up the gap. In r²SCAN the clean cell would itself take up charge at that Fermi level, so the neutral line isn't the true reference there. Its record lists other doubts.", "r²SCAN": 0.95, "HSE06": 1.09, "dielectric-dependent r²SCAN hybrid": 0.96}, {"member": "Cu", "note": "Its charge is −1 at the core and −2 in the perfect crystal. Its Fermi level is 48% of the way up the gap. In r²SCAN the clean cell would itself take up charge at that Fermi level, so the neutral line isn't the true reference there. Its record lists other doubts.", "r²SCAN": 1.08, "HSE06": 1.22, "dielectric-dependent r²SCAN hybrid": 1.12}, {"member": "Zn", "note": "Its charge is −2 at the core and −2 in the perfect crystal. Its Fermi level is 48% of the way up the gap. In r²SCAN the clean cell would itself take up charge at that Fermi level, so the neutral line isn't the true reference there. Its record lists other doubts.", "r²SCAN": 0.39, "HSE06": 0.4, "dielectric-dependent r²SCAN hybrid": 0.39}, {"member": "Ga", "note": "Its charge is −1 at the core and −1 in the perfect crystal. Its Fermi level is 48% of the way up the gap. In r²SCAN the clean cell would itself take up charge at that Fermi level, so the neutral line isn't the true reference there. Its record lists other doubts.", "r²SCAN": 0.15, "HSE06": 0.16, "dielectric-dependent r²SCAN hybrid": 0.15}, {"member": "As", "note": "Its charge is 0 at the core and +1 in the perfect crystal. Its Fermi level is 48% of the way up the gap. In r²SCAN the clean cell would itself take up charge at that Fermi level, so the neutral line isn't the true reference there. Its record lists other doubts.", "r²SCAN": 0.23, "HSE06": 0.18, "dielectric-dependent r²SCAN hybrid": 0.23}, {"member": "Se", "note": "Its charge is 0 at the core and +1 in the perfect crystal. Its Fermi level is 48% of the way up the gap. In r²SCAN the clean cell would itself take up charge at that Fermi level, so the neutral line isn't the true reference there. Its record lists other doubts.", "r²SCAN": 1.32, "HSE06": 1.37, "dielectric-dependent r²SCAN hybrid": 1.33}, {"member": "Pd", "note": "Its Fermi level is 48% of the way up the gap. In r²SCAN the clean cell would itself take up charge at that Fermi level, so the neutral line isn't the true reference there. Its record lists other doubts.", "r²SCAN": 1.36, "HSE06": 1.56, "dielectric-dependent r²SCAN hybrid": 1.43}, {"member": "Ag", "note": "Its charge is −1 at the core and −1 in the perfect crystal. Its Fermi level is 48% of the way up the gap. In r²SCAN the clean cell would itself take up charge at that Fermi level, so the neutral line isn't the true reference there. Its record lists other doubts.", "r²SCAN": 1.39, "HSE06": 1.54, "dielectric-dependent r²SCAN hybrid": 1.45}, {"member": "In", "note": "Its charge is −1 at the core and −1 in the perfect crystal. Its Fermi level is 48% of the way up the gap. In r²SCAN the clean cell would itself take up charge at that Fermi level, so the neutral line isn't the true reference there. Its record lists other doubts.", "r²SCAN": 0.37, "HSE06": 0.39, "dielectric-dependent r²SCAN hybrid": 0.38}, {"member": "Sn", "note": "Its Fermi level is 48% of the way up the gap. In r²SCAN the clean cell would itself take up charge at that Fermi level, so the neutral line isn't the true reference there. Its record lists other doubts.", "r²SCAN": 0.21, "HSE06": 0.21, "dielectric-dependent r²SCAN hybrid": 0.21}, {"member": "Sb", "note": "Its charge is +1 at the core and +1 in the perfect crystal. Its Fermi level is 48% of the way up the gap. In r²SCAN the clean cell would itself take up charge at that Fermi level, so the neutral line isn't the true reference there. Its record lists other doubts.", "r²SCAN": 0.25, "HSE06": 0.23, "dielectric-dependent r²SCAN hybrid": 0.24}, {"member": "Te", "note": "Its charge is 0 at the core and +2 in the perfect crystal. Its Fermi level is 48% of the way up the gap. In r²SCAN the clean cell would itself take up charge at that Fermi level, so the neutral line isn't the true reference there. Its record lists other doubts.", "r²SCAN": 1.09, "HSE06": 1.04, "dielectric-dependent r²SCAN hybrid": 1.08}, {"member": "Hf", "note": "Its Fermi level is 48% of the way up the gap. In r²SCAN the clean cell would itself take up charge at that Fermi level, so the neutral line isn't the true reference there. Its record lists other doubts.", "r²SCAN": 1.47, "HSE06": 1.58, "dielectric-dependent r²SCAN hybrid": 1.45}, {"member": "W", "note": "Its charge is −2 at the core and 0 in the perfect crystal. Its Fermi level is 48% of the way up the gap. In r²SCAN the clean cell would itself take up charge at that Fermi level, so the neutral line isn't the true reference there. Its record lists other doubts.", "r²SCAN": 0.91, "HSE06": 1.16, "dielectric-dependent r²SCAN hybrid": 0.87}, {"member": "Pt", "note": "Its Fermi level is 48% of the way up the gap. In r²SCAN the clean cell would itself take up charge at that Fermi level, so the neutral line isn't the true reference there. Its record lists other doubts.", "r²SCAN": 1.24, "HSE06": 1.38, "dielectric-dependent r²SCAN hybrid": 1.29}, {"member": "Au", "note": "Its charge is −1 at the core and −1 in the perfect crystal. Its Fermi level is 48% of the way up the gap. In r²SCAN the clean cell would itself take up charge at that Fermi level, so the neutral line isn't the true reference there. Its record lists other doubts.", "r²SCAN": 1.4, "HSE06": 1.53, "dielectric-dependent r²SCAN hybrid": 1.45}, {"member": "Pb", "note": "Its Fermi level is 48% of the way up the gap. In r²SCAN the clean cell would itself take up charge at that Fermi level, so the neutral line isn't the true reference there. Its record lists other doubts.", "r²SCAN": 0.34, "HSE06": 0.32, "dielectric-dependent r²SCAN hybrid": 0.34}, {"member": "Bi", "note": "Its charge is 0 at the core and +1 in the perfect crystal. Its Fermi level is 48% of the way up the gap. In r²SCAN the clean cell would itself take up charge at that Fermi level, so the neutral line isn't the true reference there. Its record lists other doubts.", "r²SCAN": 0.44, "HSE06": 0.36, "dielectric-dependent r²SCAN hybrid": 0.41}], "agreement": {"margin": 0.03, "all methods": {"on_each_member's_sign": {"agree": 30, "disagree": 0, "too_close_to_tell": 1}, "on_each_pair's_order": {"agree": 427, "disagree": 7, "too_close_to_tell": 31}}, "HSE06 against r²SCAN": {"on_each_member's_sign": {"agree": 30, "disagree": 0, "too_close_to_tell": 1}, "on_each_pair's_order": {"agree": 429, "disagree": 7, "too_close_to_tell": 29}, "mean_difference": 0.0606, "mean_absolute_difference_as_percent_of_the_mean_size": 9.5, "mean_absolute_difference_in_changes_between_members_as_percent_of_their_mean_size": 16.1}, "dielectric-dependent r²SCAN hybrid against r²SCAN": {"on_each_member's_sign": {"agree": 30, "disagree": 0, "too_close_to_tell": 1}, "on_each_pair's_order": {"agree": 441, "disagree": 0, "too_close_to_tell": 24}, "mean_difference": 0.0132, "mean_absolute_difference_as_percent_of_the_mean_size": 2.8, "mean_absolute_difference_in_changes_between_members_as_percent_of_their_mean_size": 5.4}}}]}